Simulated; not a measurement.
{"formula": "LaAcI5", "space_group": "P2_1/m", "property": "magnetic ground state among collinear orders", "method": {"name": "r²SCAN+rVV10", "program": "dft", "known_error": "On insulators without a U in our tests, it told rightly whether a magnet has a net moment or is an antiferromagnet in 124 of 135, missed measured ordered moments by 0.4 μB on average, and gave an order to 9 of 22 that really have none."}, "notes": ["The moments are spins alone, and a site's is that within a sphere whose radius is about 0.4 of its atom's shortest bond.", "The values with spin–orbit coupling rest on a further run, with no atom moved and the spins started along c. All the others leave it out."], "caution": "Some of these results are doubtful; see the notes after them.", "structure": {"cell": {"a": 8.78, "b": 4.496, "c": 14.746, "beta": 89.86}, "sites": [["La", "2e", 0.0875, 0.25, 0.1564], ["Ac", "2e", 0.5796, 0.25, 0.6612], ["I", "2e", 0.1449, 0.25, 0.9292], ["I", "2e", 0.3014, 0.25, 0.4934], ["I", "2e", 0.6685, 0.25, 0.2686], ["I", "2e", 0.6467, 0.25, 0.8855], ["I", "2e", 0.9566, 0.25, 0.6831]], "relaxed_in": "r²SCAN+rVV10", "starting_structure": "a calculated one from the Alexandria database"}, "values": {"magnetic_order": "antiferromagnetic", "kind_of_order_is_decided_in_this_method": false, "net_moment_μB_per_formula_unit": 0.0, "site_moments_μB": {"La": [0.2, -0.2], "Ac": [0.12, -0.12]}, "with_spin_orbit": {"sizes_of_spin_moments_μB": {"La": 0.2}}, "without_it_on_the_same_k_points": {"sizes_of_spin_moments_μB": {"La": 0.2}}, "list_of_orders": [{"order": "the ground state's order (spins opposed in none of the La–La pairs at 4.50 Å, all at 5.36 Å, all at 8.78 Å and none at 10.49 Å)", "energy_meV_per_magnetic_atom": -0.6}, {"order": "spins opposed in none of the La–La pairs at 4.50 Å, all at 5.36 Å, all at 8.78 Å and all at 10.49 Å", "energy_meV_per_magnetic_atom": -0.5}, {"order": "spins opposed in none of the La–La pairs at 4.50 Å, none at 5.36 Å, all at 8.78 Å and all at 10.49 Å", "energy_meV_per_magnetic_atom": -0.5}, {"order": "spins opposed in none of the La–La pairs at 4.50 Å, none at 5.36 Å, all at 8.78 Å and none at 10.49 Å", "energy_meV_per_magnetic_atom": -0.4}, {"order": "parallel spins", "energy_meV_per_magnetic_atom": 0}, {"order": "spins opposed in all of the La–La pairs at 4.50 Å, half at 5.36 Å, none at 8.78 Å and half at 10.49 Å", "energy_meV_per_magnetic_atom": 3.4}]}, "ground_state": {"method": "r²SCAN+rVV10", "program": "dft", "energy_above_hull_meV_per_atom": 26}, "notes_on_the_results": {"notes": ["By their coarse meshes of k-points, the list's energies can be several meV off.", "The magnetic order is undecided, since the lowest states are too close to rank with confidence. One of them has a net moment of 1.0 μB per formula unit, and the values are for another. Spins are parallel out to 4.57 Å, and opposed in all of the La–La pairs at 5.36 Å and in all of the Ac–Ac pairs at 5.44 Å. The spins form (101) layers 3.7 to 3.9 Å apart, two up and two down.", "This is the lowest state found from 17 collinear starts. The list's distances and energies, per La or Ac atom, are from rougher runs with fewer k-points, on the structure relaxed from parallel spins. With the full k-points, and relaxed only where that promised a gain, this state lies 0.5 meV per La or Ac atom below parallel spins. Relaxing this order promised next to no gain, so its structure is the one to which the parallel start relaxed. The gap depends on the order: in r²SCAN+rVV10 and on the same k-points, another state, with a net moment of 1.0 μB per formula unit, has a gap that is 0.21 eV narrower. The list leaves out further states, from −0.1 up.", "Where a spin is spread over several atoms, as here, the gap in r²SCAN+rVV10 was typically about half of HSE06's in our tests."]}}